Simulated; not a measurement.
{"formula": "Mg2Ni2RhO6", "space_group": "C2/m", "property": "Bader charges", "method": {"name": "r²SCAN+U (U = 2.4 eV on Ni), with Bader's analysis of the density", "program": "our DFT code", "known_error": "In our tests on over 100 crystals, our DFT code's and VASP's mean charges of an element differed by 0.01 e in the median, and by about 0.3 e at most, in perchlorates, where our DFT code's match a calculation with all the electrons."}, "notes": ["A Bader charge is not an oxidation state: in a salt it's usually smaller, and in an alloy it also counts how the atoms share the space.", "Our own script averages the atoms' charges, and gives any maximum of the density on a bond between two like atoms of a non-metal or metalloid to those atoms.", "Electrons between the atoms, as in an electride, count as an atom's unless the density has a maximum there.", "The remaining notes are on the crystal's structure and ground state.", "r²SCAN+U can choose the wrong magnetic order, or give one to a crystal that really has none."], "caution": "The crystal's structure or ground state is in some doubt; see the notes after the results.", "structure": {"cell": {"a": 5.239, "b": 8.764, "c": 5.122, "beta": 110.69}, "sites": [["Mg", "4g", 0, 0.1728, 0], ["Ni", "4h", 0, 0.3408, 0.5], ["Rh", "2c", 0, 0, 0.5], ["O", "4i", 0.23, 0, 0.262], ["O", "8j", 0.2286, 0.1713, 0.7351]], "relaxed_in": "r²SCAN+U (U = 2.4 eV on Ni)", "starting_structure": "a calculated one from the Alexandria database"}, "values": {"mean_charges_e": {"Mg": 1.76, "Ni": 1.3, "Rh": 1.52, "O": -1.27}, "mean_basin_volumes_Å3": {"Mg": 4.5, "Ni": 8.5, "Rh": 10.7, "O": 12.2}}, "ground_state": {"method": "r²SCAN+U", "program": "our DFT code", "energy_above_hull_meV_per_atom": 88, "magnetic_order": "ferrimagnetic"}, "notes_on_the_results": {"notes": ["The remaining notes are on the crystal's structure and ground state.", "The crystal comes out as a metal with its U, which suits insulators: a U favours moments, and an order of charges or orbitals that would open a gap can be missed.", "The ground state leaves out spin–orbit coupling, which is strong on Rh, and can change or remove the moments, and with them the order and any gap."]}, "run_times": {"this_property": ["Our DFT code, r²SCAN+U single point with Bader charges (11 atoms, 10×10×10 k-mesh, spin-polarised): 79 s on 16 vCPUs (Intel Xeon)."]}}